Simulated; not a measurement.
{"formula": "Mg2Al3Si2", "space_group": "C2/m", "property": "Bader charges", "method": {"name": "r²SCAN, with Bader's analysis of the density", "program": "our DFT code", "known_error": "In our tests on over 100 crystals, our DFT code's and VASP's mean charges of an element differed by 0.01 e in the median, and by about 0.3 e at most, in perchlorates, where our DFT code's match a calculation with all the electrons."}, "notes": ["Sites are numbered by element in the order of the structure's list, and are given only where an element's atoms differ by 0.05 e or more.", "A Bader charge is not an oxidation state: in a salt it's usually smaller, and in an alloy it also counts how the atoms share the space.", "Our own script averages the atoms' charges, and gives any maximum of the density on a bond between two like atoms of a non-metal or metalloid to those atoms.", "Electrons between the atoms, as in an electride, count as an atom's unless the density has a maximum there."], "structure": {"cell": {"a": 9.669, "b": 3.963, "c": 6.53, "beta": 100.43}, "sites": [["Mg", "4i", 0.3714, 0, 0.6679], ["Al", "2a", 0, 0, 0], ["Al", "4i", 0.3149, 0, 0.1245], ["Si", "4i", 0.0901, 0, 0.6453]], "relaxed_in": "r²SCAN", "starting_structure": "a calculated one from the Alexandria database"}, "values": {"mean_charges_e": {"Mg": 1.58, "Al": 0.43, "Si": -2.24}, "charges_of_unlike_sites_e": {"Al1": 0.37, "Al2": 0.46}, "mean_basin_volumes_Å3": {"Mg": 6.5, "Al": 16.2, "Si": 30.7}}, "ground_state": {"method": "r²SCAN", "program": "our DFT code", "energy_above_hull_meV_per_atom": 134, "magnetic_order": "none"}, "run_times": {"this_property": ["Our DFT code, r²SCAN single point with Bader charges (7 atoms, 784 k-points): 13 s on 16 vCPUs (AMD EPYC)."]}}